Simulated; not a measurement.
{"material": "monolayer WS₂ on Mo(110)", "family": "contacts to monolayer semiconductors", "design": {"channel": "WS2", "contact": "Mo", "face": null}, "system": "monolayer WS₂ on Mo(110)", "channel": "WS₂", "contact": "Mo", "contact_structure": "bcc", "contact_face": "(110)", "method": "One unstrained sheet on a slab of the contact, relaxed in r²SCAN+rVV10 by our DFT code, with 0.1 eV of Gaussian smearing, from a structure that the learned potential PET-MAD had chosen and relaxed. The free sheet's HSE06 band edges, with spin–orbit shifts from r²SCAN in VASP, are placed by the electrostatic potential at the sheet's innermost atoms. The values are the cells' weighted mean.", "check_against_measurements": {"summary": "Against published spectra of 18 monolayers on clean conductors (such as those of Bruix et al.), hole barriers were 0.20 eV off (root mean square, and 0.64 at worst), and the change from one channel to another 0.13 eV off, while three monolayer transistors' electron barriers (Xing et al. and Liu et al.) were 0.16 to 0.63 eV under the calculated ones. The change from one contact to another is much less sure: in those spectra it was 0.23 eV off, no better than predicting no change (0.20), and in devices, mostly of thicker flakes that were calculated as one sheet, it was 0.34 eV off against 0.42, a gain that rests on one laboratory's series, with only 5 of 14 large calculated changes measured at half their size or more. One more measured contact gave no result, as its relaxation didn't settle. A later comparison, with one spectrum each of MoSSe, WSSe, PtTe₂, phosphorene, arsenene and PbI₂ (such as that of Sakano et al.), was worse: their hole barriers were 0.38 eV off (0.73 for phosphorene), and a change of channel 0.41 eV, against 0.73 for predicting none. Beyond those, only the dichalcogenides of Mo and W, PtSe₂, InSe and GaSe were compared. The other properties, the metallic compounds and most of the other contacts weren't.", "properties": {"electron barrier": {"bar": "missed, with an error of 0.23 eV in a change of contact in spectra, against 0.20 for predicting no change, though it met the bar in devices and, over all the spectra, for a change of channel", "least_change_taken_as_resolved": "0.45 eV"}, "hole barrier": {"bar": "missed, with an error of 0.23 eV in a change of contact in spectra, against 0.20 for predicting no change, though it met the bar in devices and, over all the spectra, for a change of channel", "least_change_taken_as_resolved": "0.45 eV"}}, "failed": {"a barrier's change between two contacts, against spectra": "an error in a change of 0.23 eV, against a bar of 0.40 and 0.20 for predicting no change, though it beat that against devices"}}, "limits": "This is an ideal, clean and static contact to an undoped sheet, unlike a metal that is evaporated straight onto one. The free sheet's edges are moved rigidly, which leaves out the contact's screening of the gap and the mixing of their states. Barriers read from transistors can be far lower. Only pure Fe, Co and Ni have spin, and no charge density wave is looked for. The sheet can shift one thin slab's work function by up to about 0.3 eV.", "caution": "Some of these results are doubtful; see the notes after them.", "definitions": "The electron barrier is the sheet's conduction edge less the Fermi level, and the hole barrier the Fermi level less its valence edge. The spacing is between the two facing planes of atoms. The work of separation parts the two without letting either relax.", "free_sheet": {"structure": "2H", "lattice_A": [3.17, 3.17], "ionisation_energy_eV": 5.89, "electron_affinity_eV": 3.823}, "values": {"electron_barrier_eV": 0.744, "hole_barrier_eV": 1.322, "work_function_of_slab_underside_eV": 4.703, "vacuum_level_change_on_adding_sheet_eV": -0.172, "rigid_work_of_separation_J_per_m2": 1.607, "spacing_between_outer_planes_A": 2.384}, "cells": [{"contact_thickness": "4 planes", "contact_strains": [0.0082, -0.0121], "area_A2": 69.6, "weight": 0.5, "values": {"electron_barrier_eV": 0.753, "hole_barrier_eV": 1.313, "work_function_of_slab_underside_eV": 4.698, "vacuum_level_change_on_adding_sheet_eV": -0.158, "rigid_work_of_separation_J_per_m2": 1.618, "spacing_between_outer_planes_A": 2.384}, "largest_force_eV_per_A": 0.012, "structure_from_learned_potential": {"cell_A": [[3.17, 0.0, 0.0], [0.0, 21.959, 0.0], [0.0, 0.0, 26.194]], "symbols": ["W", "S", "S", "W", "S", "S", "W", "S", "S", "W", "S", "S", "W", "S", "S", "W", "S", "S", "W", "S", "S", "W", "S", "S", "Mo", "Mo", "Mo", "Mo", "Mo", "Mo", "Mo", "Mo", "Mo", "Mo", "Mo", "Mo", "Mo", "Mo", "Mo", "Mo", "Mo", "Mo", "Mo", "Mo", "Mo", "Mo", "Mo", "Mo", "Mo", "Mo", "Mo", "Mo", "Mo", "Mo", "Mo", "Mo", "Mo", "Mo", "Mo", "Mo", "Mo", "Mo", "Mo", "Mo"], "positions_A": [[2.221, 14.047, 17.63], [2.264, 15.922, 19.125], [2.235, 15.828, 15.977], [3.867, 16.8, 17.539], [3.955, 18.64, 19.074], [3.936, 18.642, 15.893], [2.402, 19.551, 17.519], [2.483, 21.341, 19.14], [2.496, 21.441, 15.988], [4.092, 22.295, 17.611], [4.11, 24.115, 19.19], [4.133, 24.124, 16.037], [2.529, 25.024, 17.626], [2.488, 26.899, 19.12], [2.513, 26.806, 15.975], [4.053, 27.778, 17.536], [3.966, 29.617, 19.072], [3.985, 29.622, 15.892], [2.348, 30.53, 17.518], [2.268, 32.319, 19.142], [2.252, 32.422, 15.991], [3.826, 33.276, 17.614], [3.81, 35.096, 19.194], [3.783, 35.106, 16.042], [1.351, 2.2, 13.627], [-0.209, -0.007, 13.611], [1.497, 6.587, 13.566], [-0.198, 4.405, 13.6], [1.792, 10.975, 13.613], [0.1, 8.787, 13.571], [1.78, 15.385, 13.6], [0.233, 13.18, 13.63], [1.482, 19.765, 13.571], [0.083, 17.566, 13.566], [0.0, 2.196, 11.414], [1.585, 0.0, 11.414], [0.0, 6.588, 11.414], [1.585, 4.392, 11.414], [0.0, 10.98, 11.414], [1.585, 8.784, 11.414], [0.0, 15.372, 11.414], [1.585, 13.176, 11.414], [0.0, 19.763, 11.414], [1.585, 17.567, 11.414], [1.585, 2.196, 9.146], [3.17, 0.0, 9.146], [1.585, 6.588, 9.146], [3.17, 4.392, 9.146], [1.585, 10.98, 9.146], [3.17, 8.784, 9.146], [1.585, 15.372, 9.146], [0.0, 13.176, 9.146], [1.585, 19.763, 9.146], [0.0, 17.567, 9.146], [0.0, 2.196, 7.0], [1.585, 0.0, 7.0], [0.0, 6.588, 7.0], [1.585, 4.392, 7.0], [0.0, 10.98, 7.0], [1.585, 8.784, 7.0], [0.0, 15.372, 7.0], [1.585, 13.176, 7.0], [0.0, 19.763, 7.0], [1.585, 17.567, 7.0]]}, "structure_after_dft": {"cell_A": [[3.17, 0.0, 0.0], [0.0, 21.959, 0.0], [0.0, 0.0, 26.194]], "symbols": ["W", "S", "S", "W", "S", "S", "W", "S", "S", "W", "S", "S", "W", "S", "S", "W", "S", "S", "W", "S", "S", "W", "S", "S", "Mo", "Mo", "Mo", "Mo", "Mo", "Mo", "Mo", "Mo", "Mo", "Mo", "Mo", "Mo", "Mo", "Mo", "Mo", "Mo", "Mo", "Mo", "Mo", "Mo", "Mo", "Mo", "Mo", "Mo", "Mo", "Mo", "Mo", "Mo", "Mo", "Mo", "Mo", "Mo", "Mo", "Mo", "Mo", "Mo", "Mo", "Mo", "Mo", "Mo"], "positions_A": [[2.246, 14.037, 17.631], [2.28, 15.917, 19.114], [2.246, 15.831, 15.975], [3.874, 16.801, 17.532], [3.959, 18.632, 19.069], [3.928, 18.657, 15.877], [2.398, 19.551, 17.519], [2.472, 21.327, 19.147], [2.481, 21.436, 15.989], [4.075, 22.286, 17.62], [4.088, 24.107, 19.196], [4.103, 24.116, 16.045], [2.508, 25.017, 17.63], [2.474, 26.897, 19.114], [2.508, 26.81, 15.975], [4.049, 27.781, 17.531], [3.964, 29.612, 19.069], [3.996, 29.637, 15.877], [2.356, 30.531, 17.519], [2.283, 32.306, 19.147], [2.273, 32.416, 15.989], [3.848, 33.266, 17.62], [3.835, 35.087, 19.196], [3.821, 35.096, 16.045], [1.393, 2.21, 13.612], [-0.192, 0.006, 13.611], [1.539, 6.599, 13.559], [-0.151, 4.412, 13.597], [1.777, 10.986, 13.611], [0.127, 8.791, 13.558], [1.736, 15.391, 13.597], [0.192, 13.19, 13.612], [1.458, 19.771, 13.558], [0.046, 17.578, 13.559], [0.0, 2.196, 11.404], [1.585, 0.0, 11.404], [0.0, 6.588, 11.404], [1.585, 4.392, 11.404], [0.0, 10.98, 11.404], [1.585, 8.784, 11.404], [0.0, 15.372, 11.404], [1.585, 13.176, 11.404], [0.0, 19.763, 11.404], [1.585, 17.567, 11.404], [1.585, 2.196, 9.159], [3.17, 0.0, 9.159], [1.585, 6.588, 9.159], [3.17, 4.392, 9.159], [1.585, 10.98, 9.159], [3.17, 8.784, 9.159], [1.585, 15.372, 9.159], [0.0, 13.176, 9.159], [1.585, 19.763, 9.159], [0.0, 17.567, 9.159], [0.0, 2.196, 7.027], [1.585, 0.0, 7.027], [0.0, 6.588, 7.027], [1.585, 4.392, 7.027], [0.0, 10.98, 7.027], [1.585, 8.784, 7.027], [0.0, 15.372, 7.027], [1.585, 13.176, 7.027], [0.0, 19.763, 7.027], [1.585, 17.567, 7.027]]}}, {"contact_thickness": "5 planes", "contact_strains": [0.0082, -0.0121], "area_A2": 69.6, "weight": 0.5, "values": {"electron_barrier_eV": 0.735, "hole_barrier_eV": 1.331, "work_function_of_slab_underside_eV": 4.707, "vacuum_level_change_on_adding_sheet_eV": -0.185, "rigid_work_of_separation_J_per_m2": 1.596, "spacing_between_outer_planes_A": 2.384}, "largest_force_eV_per_A": 0.011, "structure_from_learned_potential": {"cell_A": [[3.17, 0.0, 0.0], [0.0, 21.959, 0.0], [0.0, 0.0, 28.438]], "symbols": ["W", "S", "S", "W", "S", "S", "W", "S", "S", "W", "S", "S", "W", "S", "S", "W", "S", "S", "W", "S", "S", "W", "S", "S", "Mo", "Mo", "Mo", "Mo", "Mo", "Mo", "Mo", "Mo", "Mo", "Mo", "Mo", "Mo", "Mo", "Mo", "Mo", "Mo", "Mo", "Mo", "Mo", "Mo", "Mo", "Mo", "Mo", "Mo", "Mo", "Mo", "Mo", "Mo", "Mo", "Mo", "Mo", "Mo", "Mo", "Mo", "Mo", "Mo", "Mo", "Mo", "Mo", "Mo", "Mo", "Mo", "Mo", "Mo", "Mo", "Mo", "Mo", "Mo", "Mo", "Mo"], "positions_A": [[2.224, 14.048, 19.874], [2.267, 15.922, 21.37], [2.238, 15.829, 18.222], [3.87, 16.801, 19.784], [3.958, 18.641, 21.32], [3.94, 18.643, 18.139], [2.406, 19.552, 19.765], [2.486, 21.341, 21.387], [2.499, 21.442, 18.234], [4.096, 22.296, 19.858], [4.114, 24.115, 21.436], [4.137, 24.124, 18.283], [2.533, 25.024, 19.871], [2.492, 26.9, 21.365], [2.517, 26.806, 18.22], [4.056, 27.779, 19.78], [3.969, 29.618, 21.316], [3.988, 29.622, 18.138], [2.352, 30.531, 19.762], [2.271, 32.319, 21.386], [2.255, 32.423, 18.235], [3.829, 33.276, 19.858], [3.813, 35.096, 21.438], [3.786, 35.106, 18.286], [1.35, 2.199, 15.873], [-0.21, -0.007, 15.857], [1.499, 6.587, 15.811], [-0.197, 4.405, 15.846], [1.794, 10.974, 15.858], [0.102, 8.787, 15.816], [1.782, 15.385, 15.846], [0.234, 13.18, 15.874], [1.482, 19.765, 15.816], [0.085, 17.566, 15.811], [0.0, 2.196, 13.658], [1.585, 0.0, 13.658], [0.0, 6.588, 13.658], [1.585, 4.392, 13.658], [0.0, 10.98, 13.658], [1.585, 8.784, 13.658], [0.0, 15.372, 13.658], [1.585, 13.176, 13.658], [0.0, 19.763, 13.658], [1.585, 17.567, 13.658], [1.585, 2.196, 11.396], [3.17, 0.0, 11.396], [1.585, 6.588, 11.396], [3.17, 4.392, 11.396], [1.585, 10.98, 11.396], [3.17, 8.784, 11.396], [1.585, 15.372, 11.396], [0.0, 13.176, 11.396], [1.585, 19.763, 11.396], [0.0, 17.567, 11.396], [0.0, 2.196, 9.148], [1.585, 0.0, 9.148], [0.0, 6.588, 9.148], [1.585, 4.392, 9.148], [0.0, 10.98, 9.148], [1.585, 8.784, 9.148], [0.0, 15.372, 9.148], [1.585, 13.176, 9.148], [0.0, 19.763, 9.148], [1.585, 17.567, 9.148], [1.585, 2.196, 7.0], [3.17, 0.0, 7.0], [1.585, 6.588, 7.0], [3.17, 4.392, 7.0], [1.585, 10.98, 7.0], [3.17, 8.784, 7.0], [1.585, 15.372, 7.0], [3.17, 13.176, 7.0], [1.585, 19.763, 7.0], [3.17, 17.567, 7.0]]}, "structure_after_dft": {"cell_A": [[3.17, 0.0, 0.0], [0.0, 21.959, 0.0], [0.0, 0.0, 28.438]], "symbols": ["W", "S", "S", "W", "S", "S", "W", "S", "S", "W", "S", "S", "W", "S", "S", "W", "S", "S", "W", "S", "S", "W", "S", "S", "Mo", "Mo", "Mo", "Mo", "Mo", "Mo", "Mo", "Mo", "Mo", "Mo", "Mo", "Mo", "Mo", "Mo", "Mo", "Mo", "Mo", "Mo", "Mo", "Mo", "Mo", "Mo", "Mo", "Mo", "Mo", "Mo", "Mo", "Mo", "Mo", "Mo", "Mo", "Mo", "Mo", "Mo", "Mo", "Mo", "Mo", "Mo", "Mo", "Mo", "Mo", "Mo", "Mo", "Mo", "Mo", "Mo", "Mo", "Mo", "Mo", "Mo"], "positions_A": [[2.245, 14.04, 19.863], [2.277, 15.918, 21.351], [2.243, 15.835, 18.212], [3.871, 16.802, 19.77], [3.958, 18.634, 21.304], [3.927, 18.657, 18.11], [2.397, 19.551, 19.753], [2.473, 21.329, 21.38], [2.485, 21.435, 18.224], [4.077, 22.289, 19.854], [4.093, 24.11, 21.43], [4.109, 24.117, 18.279], [2.512, 25.02, 19.864], [2.48, 26.898, 21.352], [2.514, 26.814, 18.213], [4.056, 27.782, 19.77], [3.969, 29.614, 21.304], [4.0, 29.636, 18.11], [2.36, 30.53, 19.752], [2.284, 32.309, 21.379], [2.272, 32.414, 18.223], [3.85, 33.268, 19.853], [3.834, 35.09, 21.429], [3.818, 35.096, 18.278], [1.397, 2.209, 15.841], [-0.19, 0.003, 15.846], [1.527, 6.597, 15.801], [-0.154, 4.408, 15.831], [1.775, 10.983, 15.845], [0.118, 8.791, 15.791], [1.739, 15.388, 15.831], [0.188, 13.189, 15.841], [1.466, 19.77, 15.792], [0.057, 17.577, 15.801], [0.0, 2.196, 13.646], [1.585, 0.0, 13.646], [0.0, 6.588, 13.646], [1.585, 4.392, 13.646], [0.0, 10.98, 13.646], [1.585, 8.784, 13.646], [0.0, 15.372, 13.646], [1.585, 13.176, 13.646], [0.0, 19.763, 13.646], [1.585, 17.567, 13.646], [1.585, 2.196, 11.41], [3.17, 0.0, 11.41], [1.585, 6.588, 11.41], [3.17, 4.392, 11.41], [1.585, 10.98, 11.41], [3.17, 8.784, 11.41], [1.585, 15.372, 11.41], [0.0, 13.176, 11.41], [1.585, 19.763, 11.41], [0.0, 17.567, 11.41], [0.0, 2.196, 9.169], [1.585, 0.0, 9.169], [0.0, 6.588, 9.169], [1.585, 4.392, 9.169], [0.0, 10.98, 9.169], [1.585, 8.784, 9.169], [0.0, 15.372, 9.169], [1.585, 13.176, 9.169], [0.0, 19.763, 9.169], [1.585, 17.567, 9.169], [1.585, 2.196, 7.042], [3.17, 0.0, 7.042], [1.585, 6.588, 7.042], [3.17, 4.392, 7.042], [1.585, 10.98, 7.042], [3.17, 8.784, 7.042], [1.585, 15.372, 7.042], [3.17, 13.176, 7.042], [1.585, 19.763, 7.042], [3.17, 17.567, 7.042]]}}], "notes_on_the_results": {"notes": ["the sheet is chemically bound, by over 1 J/m², so mixed states may lie in its gap, and the barriers only say where the free sheet's edges would lie"]}, "run_times": ["starting structure from the learned potential PET-MAD, 2 runs (64 to 74 atoms): 54 to 60 s each on 16 vCPUs (AMD EPYC).", "r²SCAN+rVV10 relaxation in our DFT code, 2 runs (64 to 74 atoms): 360 to 425 s each on 16 vCPUs (AMD EPYC).", "r²SCAN+rVV10 single point in our DFT code (64 atoms): 252 s on 16 vCPUs (AMD EPYC).", "r²SCAN+rVV10 single points on the whole and its two parts in our DFT code, 2 runs (64 to 74 atoms): 180 to 339 s each on 16 vCPUs (AMD EPYC).", "r²SCAN+rVV10 single point in our DFT code (74 atoms): 270 s on 60 vCPUs (Intel Xeon)."]}